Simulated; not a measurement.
{"formula": "CsK2In3F12", "space_group": "R-3m", "property": "band gap", "method": {"name": "HSE06, without phonons or spin–orbit coupling, but for the values that name the coupling", "program": "dft"}, "notes": ["Coordinates of k are in the reciprocal axes of the conventional cell."], "values": {"band_gap_eV": 6.68, "gap_type": "indirect", "valence_top_at": "zone-boundary point k = (0, 0.5, 1)", "conduction_bottom_at": "Γ", "least_direct_gap_eV": 6.77, "least_direct_gap_at": "Γ", "band_gap_with_spin_orbit_eV": 6.64}, "structure": {"cell": {"a": 7.98, "c": 19.029}, "sites": [["Cs", "3a", 0, 0, 0], ["K", "6c", 0, 0, 0.3615], ["In", "9d", 0.5, 0, 0.5], ["F", "18h", 0.1264, 0.8736, 0.1452], ["F", "18h", 0.1347, 0.8653, 0.73]], "relaxed_in": "r²SCAN", "starting_structure": "a calculated one from the Alexandria database"}, "ground_state": {"method": "r²SCAN", "program": "dft", "energy_above_hull_meV_per_atom": 51, "band_gap_eV": 5.36, "magnetic_order": "none"}, "notes_on_the_results": {"notes": ["The gap with spin–orbit coupling is HSE06's, less the 0.04 eV that the coupling takes from the gap in r²SCAN on this structure."], "on_the_method": {"known_error": "In our tests on 19 halides to which it gave over 6 eV, HSE06 was 2 eV narrower than the measured gap on average."}}, "run_times": {"this_property": ["HSE06 single point with band energies (18 atoms, 16 k-points, bands at 3 k-points): 15 s on 16 vCPUs (Intel Xeon).", "r²SCAN+SOC single point with band energies (18 atoms, 3×3×3 k-mesh, with a search for the band edges over many further k-points): 12 s on 16 vCPUs (Intel Xeon).", "Together these used 7.2 vCPU-minutes.", "Of these, the runs added for a study of the band edges with spin–orbit coupling (methods run: r²SCAN+SOC) used 3.2 vCPU-minutes.", "A calculation may also rest on runs that weren't added for it."]}}